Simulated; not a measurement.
{"formula": "CuAlTe2", "space_group": "I-42d", "property": "point defect", "of": {"defect": "Te vacancy"}, "method": {"name": "HSE06 supercell at one k-point, with the atoms held where r²SCAN+rVV10 left them after a search in PBEsol, and corrected for its size", "program": "VASP 6.6.1, with our DFT code for the band gap and the permittivities, and pydefect 0.10.1 for the correction", "known_error": "Seven anion vacancies' levels were 0.5 eV from measured ones on average."}, "notes": ["Charges from +2 to −4 were calculated, in a supercell of 48 atoms whose images lie 11.2 Å apart. There, at one mean-value k-point, away from Γ, VASP relaxed 22 defect structures with PBEsol, and then, with r²SCAN+rVV10, the best at each charge that the defect held. A relaxation stops, often at its first step in the second functional, once it is predicted to gain under 4 meV more in the first or 8 meV in the second, and that gain is counted. One that runs out of steps may have up to 50 meV left. The size correction (after Kumagai and Oba) uses a static permittivity of 9.9 to 10.3 by axis.", "The remaining notes are on the crystal's structure and ground state.", "r²SCAN+rVV10 puts Cu's and Ag's filled d levels too high, so such a compound's gap is typically 0.6 to 1.1 eV too narrow, and can close.", "With spin–orbit coupling a gap in r²SCAN+rVV10 is usually too narrow, so it needn't be nearer the real one than the gap without."], "caution": "Some of these results are doubtful; see the notes after them.", "structure": {"cell": {"a": 6.014, "c": 11.955}, "sites": [["Cu", "4a", 0, 0, 0], ["Al", "4b", 0, 0, 0.5], ["Te", "8d", 0.2408, 0.25, 0.125]], "relaxed_in": "r²SCAN+rVV10", "starting_structure": "a calculated one from the Materials Project"}, "values": {"host_band_gap_eV": 2.26, "stable_charges": [2, 0, -2], "further_charges_may_be_stable": true, "transition_levels": [{"charges": "+2/0", "above_valence_band_eV": 0.12, "below_conduction_band_eV": 2.14}, {"charges": "0/-2", "above_valence_band_eV": 1.3, "below_conduction_band_eV": 0.96}]}, "ground_state": {"method": "r²SCAN+rVV10", "program": "our DFT code", "energy_above_hull_meV_per_atom": 0, "magnetic_order": "none"}, "notes_on_the_results": {"notes": ["VASP then ran HSE06 on six of the defect's structures and on the perfect cell, with the atoms held. Those are the states that were stable in r²SCAN or might become so, and the hybrid hasn't tested any other charge. The valence-band top is the perfect cell's highest level, moved by r²SCAN's step from its k-point to the true top, and the gap of 2.3 eV is HSE06's by our DFT code. These values leave out spin–orbit coupling, which narrows the ground state's gap by 0.16 eV.", "As the Fermi level rises through the gap, the defect's charge goes from +2 to 0, then −2. (+2/0) lies 0.12 eV above the valence-band top and 2.14 eV below the conduction-band bottom. It takes more than one electron at once (negative U), and there the charge +1 lies 0.67 eV higher. (0/−2) lies 1.30 eV above the valence-band top and 0.96 eV below the conduction-band bottom. It takes more than one electron at once, but there the charge −1 lies 0.07 eV higher, so near that a negative U isn't shown.", "Counting from the valence-band top, the study from r²SCAN+rVV10's energies, in the same gap, has (+2/0) at 0.08 eV; (0/−1) at 1.06 eV; (−1/−2) at 1.30 eV.", "At a charge of +2, its 2 nearest Cu (at first 2.57 Å away) move about 0.6 Å outwards, and its 2 nearest Al (at first 2.63 Å away) move about 0.8 Å outwards. At a charge of 0, its 2 nearest Cu (at first 2.57 Å away) move about 0.55 Å outwards, and its 2 nearest Al (at first 2.63 Å away) move about 0.55 Å inwards. At a charge of −2, one Cu atom nearby moves 2.5 Å, into the empty site, and then has 2 Al at 2.30 to 2.39 Å and 1 Cu at 2.35 Å, while one other Cu atom moves 1.3 Å.", "That near the valence-band top, and at so high a charge, (+2/0) may not lie in the gap at all, given the error of the correction for the cell's size.", "At a charge of −2 it has in effect become Cu on Te's site beside a vacancy of Cu. No barrier to that change was calculated, so a plain vacancy may persist, with other levels. Only the nearest neighbours are listed, so longer bonds may be left out.", "The study in r²SCAN has these doubts, which the hybrid hasn't tested. With the Fermi level at the conduction-band bottom, Al on Te's site and a distant vacancy of Al together cost 0.7 eV less, so there this vacancy may turn into such a pair."]}, "run_times": {"this_property": ["Our DFT code, r²SCAN single point, 2 runs (8 atoms): 8 s (75 k-points) and 12 s (200 k-points) on 4 vCPUs (AMD EPYC).", "Our DFT code, r²SCAN single point with band energies, 3 runs (8 atoms): from 6 s (5×5×5 k-mesh, bands at 4 k-points) to 10 s (75 k-points, bands at 49 k-points) on 4 vCPUs (AMD EPYC), summing to 23 s.", "Our DFT code, HSE06 single point with band energies (8 atoms, 75 k-points, bands at 4 k-points): 73 s on 16 vCPUs (AMD EPYC).", "Our DFT code, r²SCAN DFPT Γ-point phonons, permittivity and Born charges with their ground state (8 atoms, 75 k-points, 7×7×7 k-mesh for the density and further k-points of its own for the field's response): 46 s on 16 vCPUs (AMD EPYC).", "pydefect, finite-size charge corrections, 29 runs: 2 to 4 s each on 4 vCPUs, summing to 74 s.", "Its runs, timed or not, include those on the perfect crystal, and the semilocal search for the defect's structures."]}}